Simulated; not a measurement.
{"material": "amorphous Hf₀.₈Ba₀.₂O₁.₈ on 4H-SiC", "family": "amorphous insulators on GaN and silicon carbide", "design": {"channel": "4H-SiC", "host": "Hf", "guest": "Ba", "share": 0.2, "nitrogen": 0}, "what": "one periodic stack of amorphous Hf₀.₈Ba₀.₂O₁.₈ and 4H-SiC(0001), with two interfaces", "formula": "Ba7Hf28C120H24O75Si120", "method": "Quenched from the melt with the learned potential PET-MAD, and partly relaxed in r²SCAN with the channel's inner planes held. The barriers use this stack's line-up, HSE06 edges for the channel, and dielectric-dependent PBE0 edges for the vibrating glass. The channel is two mirrored halves, whose backs are capped with hydrogen and face each other across a gap.", "check_against_measurements": {"summary": "Barriers for holes were compared with 18 photoemission values from three groups, mostly of simple oxides on GaN. A change of insulator within one group's values was 0.63 eV off, against 1.03 eV for predicting no change, but among the metal oxides alone it was hardly better than predicting no change. Barriers for electrons failed the same check (1.6 eV off, no better than no change), and oxynitrides, the interface's own dipole and the other properties are unchecked.", "properties": {"barrier for holes": {"bar": "missed, with an error in a change of 0.63 eV, where 0.5 was allowed and predicting no change gives 1.03", "least_change_taken_as_resolved": "0.65 eV"}}, "failed": {"barrier for electrons": "an error in a change of 1.63 eV, against a bar of 0.50 and 1.60 for predicting no change"}}, "known_limit": "Against 12 measured cases on GaN and SiC, ten of this method's conduction edges were within about 0.8 eV, as often high as low. MgO's was about 3 eV too low, and that of an oxide of Al and Ti 1.5 eV too high. So a change in the barrier for electrons between insulators was no better than predicting none.", "caveats": ["By our own rule, a cell is partly crystallised if its cations' strongest Bragg peak is over half a perfect crystal's. Glassy ones have 0.15 to 0.4 of it, and some lie between.", "The hybrid's gaps of these glasses can miss those of real films by about 2 eV either way. Silica's is 9.9 eV against a measured 8.9 (Afanas'ev and Stesmans, 2000), and MgO's barriers on GaN are 2.3 eV for holes and 0.1 for electrons, against a measured 1.2 and 2.8 (Supardan and colleagues, 2019)."], "against_photoemission": "This very pair wasn't compared. In the check's HfO₂ on 4H-SiC, the insulator's conduction edge over the channel's valence edge is 0.23 eV above one group's measured value, and the barrier for holes is 0.57 eV above one group's measured value. This design may miss by another amount.", "quench_ps": 13.8, "partly_crystallised": false, "strongest_bragg_peak_of_the_cations": 0.233, "barriers_ev": {"electrons": 1.175, "holes": 1.845}, "r2scan_gap_at_one_k_point_ev": 2.66, "largest_force_left_ev_angstrom": 0.057, "structure_from_learned_potential": {"lattice_angstrom": [[9.228, 5.328, 0.0], [-9.228, 5.328, 0.0], [0.0, 0.0, 45.959]], "sites_fractional": [["Si", 0.0023, 0.5068, 0.5971], ["Si", 0.168, 0.8381, 0.5941], ["Si", 0.9957, 0.9939, 0.5945], ["Si", 0.1714, 0.3363, 0.5972], ["Si", 0.3351, 0.6672, 0.598], ["Si", 0.3358, 0.1671, 0.5945], ["Si", 0.502, 0.5055, 0.5958], ["Si", 0.6641, 0.8366, 0.5942], ["Si", 0.4959, 0.999, 0.5988], ["Si", 0.6708, 0.3394, 0.5963], ["Si", 0.8328, 0.6702, 0.5937], ["Si", 0.8429, 0.1684, 0.5989], ["C", 0.1695, 0.6697, 0.5833], ["C", 0.3353, 0.0022, 0.5818], ["C", 0.1657, 0.1657, 0.5832], ["C", 0.3345, 0.5017, 0.5829], ["C", 0.4967, 0.8352, 0.5829], ["C", 0.5021, 0.3369, 0.5825], ["C", 0.6662, 0.6694, 0.5816], ["C", 0.834, 0.0024, 0.582], ["C", 0.67, 0.1674, 0.5859], ["C", 0.8358, 0.5034, 0.5823], ["C", 0.0003, 0.8331, 0.5806], ["C", 0.0038, 0.3385, 0.5843], ["Si", 0.1674, 0.6667, 0.5418], ["Si", 0.3341, 0.0003, 0.5411], ["Si", 0.1663, 0.1666, 0.5416], ["Si", 0.3333, 0.5004, 0.5417], ["Si", 0.4987, 0.8337, 0.5418], ["Si", 0.5004, 0.3341, 0.5414], ["Si", 0.6661, 0.6668, 0.5409], ["Si", 0.8334, 0.001, 0.5412], ["Si", 0.6673, 0.1662, 0.5428], ["Si", 0.8339, 0.5002, 0.5412], ["Si", 0.0, 0.8333, 0.5404], ["Si", 0.0005, 0.3343, 0.5422], ["C", 0.1667, 0.5, 0.5279], ["C", 0.3333, 0.8333, 0.5279], ["C", 0.1667, 1.0, 0.5279], ["C", 0.3333, 0.3333, 0.5279], ["C", 0.5, 0.6667, 0.5279], ["C", 0.5, 0.1667, 0.5279], ["C", 0.6667, 0.5, 0.5279], ["C", 0.8333, 0.8333, 0.5279], ["C", 0.6667, 1.0, 0.5279], ["C", 0.8333, 0.3333, 0.5279], ["C", 0.0, 0.6667, 0.5279], ["C", 0.0, 0.1667, 0.5279], ["Si", 0.1667, 0.5, 0.4867], ["Si", 0.3333, 0.8333, 0.4867], ["Si", 0.1667, 1.0, 0.4867], ["Si", 0.3333, 0.3333, 0.4867], ["Si", 0.5, 0.6667, 0.4867], ["Si", 0.5, 0.1667, 0.4867], ["Si", 0.6667, 0.5, 0.4867], ["Si", 0.8333, 0.8333, 0.4867], ["Si", 0.6667, 1.0, 0.4867], ["Si", 0.8333, 0.3333, 0.4867], ["Si", 0.0, 0.6667, 0.4867], ["Si", 0.0, 0.1667, 0.4867], ["C", 0.1667, 0.6667, 0.473], ["C", 0.3333, 0.0, 0.473], ["C", 0.1667, 0.1667, 0.473], ["C", 0.3333, 0.5, 0.473], ["C", 0.5, 0.8333, 0.473], ["C", 0.5, 0.3333, 0.473], ["C", 0.6667, 0.6667, 0.473], ["C", 0.8333, 0.0, 0.473], ["C", 0.6667, 0.1667, 0.473], ["C", 0.8333, 0.5, 0.473], ["C", 0.0, 0.8333, 0.473], ["C", 0.0, 0.3333, 0.473], ["Si", 0.1667, 0.6667, 0.4319], ["Si", 0.3333, 0.0, 0.4319], ["Si", 0.1667, 0.1667, 0.4319], ["Si", 0.3333, 0.5, 0.4319], ["Si", 0.5, 0.8333, 0.4319], ["Si", 0.5, 0.3333, 0.4319], ["Si", 0.6667, 0.6667, 0.4319], ["Si", 0.8333, 0.0, 0.4319], ["Si", 0.6667, 0.1667, 0.4319], ["Si", 0.8333, 0.5, 0.4319], ["Si", 0.0, 0.8333, 0.4319], ["Si", 0.0, 0.3333, 0.4319], ["C", 1.0, 0.5, 0.4183], ["C", 0.1667, 0.8333, 0.4183], ["C", 0.0, 0.0, 0.4183], ["C", 0.1667, 0.3333, 0.4183], ["C", 0.3333, 0.6667, 0.4183], ["C", 0.3333, 0.1667, 0.4183], ["C", 0.5, 0.5, 0.4183], ["C", 0.6667, 0.8333, 0.4183], ["C", 0.5, 1.0, 0.4183], ["C", 0.6667, 0.3333, 0.4183], ["C", 0.8333, 0.6667, 0.4183], ["C", 0.8333, 0.1667, 0.4183], ["Si", 1.0, 0.5, 0.3771], ["Si", 0.1667, 0.8333, 0.3771], ["Si", 0.0, 0.0, 0.3771], ["Si", 0.1667, 0.3333, 0.3771], ["Si", 0.3333, 0.6667, 0.3771], ["Si", 0.3333, 0.1667, 0.3771], ["Si", 0.5, 0.5, 0.3771], ["Si", 0.6667, 0.8333, 0.3771], ["Si", 0.5, 1.0, 0.3771], ["Si", 0.6667, 0.3333, 0.3771], ["Si", 0.8333, 0.6667, 0.3771], ["Si", 0.8333, 0.1667, 0.3771], ["C", 0.1667, 0.6667, 0.3634], ["C", 0.3333, 0.0, 0.3634], ["C", 0.1667, 0.1667, 0.3634], ["C", 0.3333, 0.5, 0.3634], ["C", 0.5, 0.8333, 0.3634], ["C", 0.5, 0.3333, 0.3634], ["C", 0.6667, 0.6667, 0.3634], ["C", 0.8333, 0.0, 0.3634], ["C", 0.6667, 0.1667, 0.3634], ["C", 0.8333, 0.5, 0.3634], ["C", 0.0, 0.8333, 0.3634], ["C", 0.0, 0.3333, 0.3634], ["H", 0.1667, 0.6667, 0.3401], ["H", 0.3333, 0.0, 0.3401], ["H", 0.1667, 0.1667, 0.3401], ["H", 0.3333, 0.5, 0.3401], ["H", 0.5, 0.8333, 0.3401], ["H", 0.5, 0.3333, 0.3401], ["H", 0.6667, 0.6667, 0.3401], ["H", 0.8333, 0.0, 0.3401], ["H", 0.6667, 0.1667, 0.3401], ["H", 0.8333, 0.5, 0.3401], ["H", 0.0, 0.8333, 0.3401], ["H", 0.0, 0.3333, 0.3401], ["Si", 0.9991, 0.4986, 0.0005], ["Si", 0.1623, 0.8308, 0.9998], ["Si", 0.0029, 0.0033, 0.9996], ["Si", 0.1674, 0.3351, 0.9994], ["Si", 0.3348, 0.6713, 0.999], ["Si", 0.3324, 0.1684, 0.9985], ["Si", 0.4989, 0.4971, 0.0005], ["Si", 0.6642, 0.8358, 0.0003], ["Si", 0.5064, 0.0041, 0.9982], ["Si", 0.6661, 0.3344, 0.0006], ["Si", 0.8341, 0.671, 0.0009], ["Si", 0.8388, 0.1694, 0.0013], ["C", 0.1667, 0.6671, 0.0136], ["C", 0.3343, 0.0006, 0.0112], ["C", 0.168, 0.1683, 0.0135], ["C", 0.3347, 0.503, 0.0127], ["C", 0.4997, 0.8366, 0.0135], ["C", 0.4987, 0.3318, 0.0138], ["C", 0.6649, 0.6673, 0.0135], ["C", 0.8343, 0.9995, 0.0133], ["C", 0.669, 0.1691, 0.0138], ["C", 0.8325, 0.5021, 0.0133], ["C", 0.0001, 0.8361, 0.0141], ["C", 0.0029, 0.3354, 0.0145], ["Si", 0.167, 0.6668, 0.0546], ["Si", 0.3337, 0.0002, 0.0538], ["Si", 0.1669, 0.1668, 0.0546], ["Si", 0.3334, 0.5007, 0.0543], ["Si", 0.4997, 0.834, 0.0546], ["Si", 0.4994, 0.3327, 0.0548], ["Si", 0.6661, 0.6668, 0.0548], ["Si", 0.8337, 0.9997, 0.0547], ["Si", 0.6667, 0.1669, 0.0548], ["Si", 0.8332, 0.5003, 0.0547], ["Si", 0.0001, 0.834, 0.055], ["Si", 0.0009, 0.3338, 0.0551], ["C", 0.1667, 0.5, 0.0684], ["C", 0.3333, 0.8333, 0.0684], ["C", 0.1667, 1.0, 0.0684], ["C", 0.3333, 0.3333, 0.0684], ["C", 0.5, 0.6667, 0.0684], ["C", 0.5, 0.1667, 0.0684], ["C", 0.6667, 0.5, 0.0684], ["C", 0.8333, 0.8333, 0.0684], ["C", 0.6667, 1.0, 0.0684], ["C", 0.8333, 0.3333, 0.0684], ["C", 0.0, 0.6667, 0.0684], ["C", 0.0, 0.1667, 0.0684], ["Si", 0.1667, 0.5, 0.1096], ["Si", 0.3333, 0.8333, 0.1096], ["Si", 0.1667, 1.0, 0.1096], ["Si", 0.3333, 0.3333, 0.1096], ["Si", 0.5, 0.6667, 0.1096], ["Si", 0.5, 0.1667, 0.1096], ["Si", 0.6667, 0.5, 0.1096], ["Si", 0.8333, 0.8333, 0.1096], ["Si", 0.6667, 1.0, 0.1096], ["Si", 0.8333, 0.3333, 0.1096], ["Si", 0.0, 0.6667, 0.1096], ["Si", 0.0, 0.1667, 0.1096], ["C", 0.1667, 0.6667, 0.1233], ["C", 0.3333, 0.0, 0.1233], ["C", 0.1667, 0.1667, 0.1233], ["C", 0.3333, 0.5, 0.1233], ["C", 0.5, 0.8333, 0.1233], ["C", 0.5, 0.3333, 0.1233], ["C", 0.6667, 0.6667, 0.1233], ["C", 0.8333, 0.0, 0.1233], ["C", 0.6667, 0.1667, 0.1233], ["C", 0.8333, 0.5, 0.1233], ["C", 0.0, 0.8333, 0.1233], ["C", 0.0, 0.3333, 0.1233], ["Si", 0.1667, 0.6667, 0.1644], ["Si", 0.3333, 0.0, 0.1644], ["Si", 0.1667, 0.1667, 0.1644], ["Si", 0.3333, 0.5, 0.1644], ["Si", 0.5, 0.8333, 0.1644], ["Si", 0.5, 0.3333, 0.1644], ["Si", 0.6667, 0.6667, 0.1644], ["Si", 0.8333, 0.0, 0.1644], ["Si", 0.6667, 0.1667, 0.1644], ["Si", 0.8333, 0.5, 0.1644], ["Si", 0.0, 0.8333, 0.1644], ["Si", 0.0, 0.3333, 0.1644], ["C", 1.0, 0.5, 0.1779], ["C", 0.1667, 0.8333, 0.1779], ["C", 0.0, 0.0, 0.1779], ["C", 0.1667, 0.3333, 0.1779], ["C", 0.3333, 0.6667, 0.1779], ["C", 0.3333, 0.1667, 0.1779], ["C", 0.5, 0.5, 0.1779], ["C", 0.6667, 0.8333, 0.1779], ["C", 0.5, 1.0, 0.1779], ["C", 0.6667, 0.3333, 0.1779], ["C", 0.8333, 0.6667, 0.1779], ["C", 0.8333, 0.1667, 0.1779], ["Si", 1.0, 0.5, 0.2191], ["Si", 0.1667, 0.8333, 0.2191], ["Si", 0.0, 0.0, 0.2191], ["Si", 0.1667, 0.3333, 0.2191], ["Si", 0.3333, 0.6667, 0.2191], ["Si", 0.3333, 0.1667, 0.2191], ["Si", 0.5, 0.5, 0.2191], ["Si", 0.6667, 0.8333, 0.2191], ["Si", 0.5, 1.0, 0.2191], ["Si", 0.6667, 0.3333, 0.2191], ["Si", 0.8333, 0.6667, 0.2191], ["Si", 0.8333, 0.1667, 0.2191], ["C", 0.1667, 0.6667, 0.2329], ["C", 0.3333, 0.0, 0.2329], ["C", 0.1667, 0.1667, 0.2329], ["C", 0.3333, 0.5, 0.2329], ["C", 0.5, 0.8333, 0.2329], ["C", 0.5, 0.3333, 0.2329], ["C", 0.6667, 0.6667, 0.2329], ["C", 0.8333, 0.0, 0.2329], ["C", 0.6667, 0.1667, 0.2329], ["C", 0.8333, 0.5, 0.2329], ["C", 0.0, 0.8333, 0.2329], ["C", 0.0, 0.3333, 0.2329], ["H", 0.1667, 0.6667, 0.2561], ["H", 0.3333, 0.0, 0.2561], ["H", 0.1667, 0.1667, 0.2561], ["H", 0.3333, 0.5, 0.2561], ["H", 0.5, 0.8333, 0.2561], ["H", 0.5, 0.3333, 0.2561], ["H", 0.6667, 0.6667, 0.2561], ["H", 0.8333, 0.0, 0.2561], ["H", 0.6667, 0.1667, 0.2561], ["H", 0.8333, 0.5, 0.2561], ["H", 0.0, 0.8333, 0.2561], ["H", 0.0, 0.3333, 0.2561], ["O", 0.661, 0.477, 0.728], ["Hf", 0.5618, 0.1411, 0.7259], ["Hf", 0.6548, 0.6685, 0.9415], ["Hf", 0.4958, 0.3169, 0.9324], ["Hf", 0.1311, 0.2288, 0.778], ["Ba", 0.7622, 0.1628, 0.7987], ["O", 0.8821, 0.7139, 0.7517], ["Ba", 0.9876, 0.0686, 0.8601], ["O", 0.1331, 0.8109, 0.9646], ["O", 0.5496, 0.042, 0.8343], ["O", 0.9464, 0.5086, 0.7959], ["Hf", 0.728, 0.6853, 0.7232], ["Hf", 0.6659, 0.7296, 0.8769], ["O", 0.5334, 0.7061, 0.9129], ["O", 0.2498, 0.5517, 0.6975], ["O", 0.8793, 0.1706, 0.6341], ["O", 0.688, 0.0469, 0.9127], ["O", 0.2792, 0.7202, 0.8278], ["O", 0.9779, 0.9716, 0.6302], ["O", 0.0171, 0.0077, 0.9634], ["Hf", 0.326, 0.9838, 0.6651], ["O", 0.5098, 0.489, 0.9642], ["O", 0.1618, 0.7933, 0.6824], ["O", 0.4087, 0.2121, 0.7358], ["O", 0.6483, 0.5101, 0.9113], ["O", 0.162, 0.4347, 0.7863], ["O", 0.3364, 0.2902, 0.792], ["O", 0.7854, 0.6554, 0.8578], ["O", 0.845, 0.3617, 0.908], ["O", 0.3496, 0.1657, 0.6306], ["Ba", 0.1737, 0.8325, 0.7378], ["O", 0.1596, 0.8485, 0.63], ["O", 0.3998, 0.9715, 0.703], ["Ba", 0.2069, 0.8316, 0.8732], ["O", 0.8314, 0.6885, 0.9649], ["O", 0.9982, 0.5282, 0.6332], ["Ba", 0.7946, 0.7714, 0.802], ["O", 0.7377, 0.8856, 0.7392], ["O", 0.5056, 0.5094, 0.632], ["O", 0.3345, 0.6851, 0.9633], ["O", 0.5353, 0.0163, 0.9626], ["O", 0.3021, 0.8336, 0.9214], ["O", 0.4821, 0.8937, 0.8797], ["Hf", 0.2486, 0.2157, 0.713], ["O", 0.9977, 0.6754, 0.9121], ["Hf", 0.7731, 0.8039, 0.6584], ["Hf", 0.8282, 0.494, 0.7609], ["O", 0.3349, 0.2992, 0.9092], ["O", 0.8165, 0.8057, 0.913], ["Hf", 0.0046, 0.6937, 0.6559], ["O", 0.1976, 0.0846, 0.6767], ["O", 0.0315, 0.2204, 0.9057], ["O", 0.4948, 0.6345, 0.8506], ["O", 0.6534, 0.4888, 0.7883], ["O", 0.52, 0.987, 0.7551], ["O", 0.8765, 0.9796, 0.6824], ["Hf", 0.8887, 0.0854, 0.723], ["O", 0.838, 0.6871, 0.6296], ["O", 0.0637, 0.2413, 0.6953], ["Hf", 0.3872, 0.5712, 0.6682], ["O", 0.334, 0.1825, 0.9625], ["O", 0.5433, 0.2244, 0.6821], ["Hf", 0.4982, 0.8691, 0.927], ["O", 0.9978, 0.4951, 0.9654], ["Hf", 0.8121, 0.5088, 0.8817], ["Hf", 1.0, 0.8407, 0.9346], ["Hf", 0.4897, 0.4086, 0.7603], ["Ba", 0.453, 0.3797, 0.8424], ["Hf", 0.5186, 0.8014, 0.7571], ["O", 0.9799, 0.2527, 0.751], ["O", 0.6583, 0.3327, 0.8619], ["Hf", 0.1548, 0.1907, 0.9331], ["O", 0.4664, 0.9876, 0.6339], ["O", 0.5814, 0.8307, 0.7974], ["Hf", 0.0487, 0.1473, 0.6569], ["O", 0.989, 0.5322, 0.8583], ["O", 0.3029, 0.6836, 0.7525], ["O", 0.1725, 0.5392, 0.9054], ["O", 0.3819, 0.385, 0.6822], ["O", 0.8566, 0.6985, 0.6848], ["O", 0.8374, 0.2034, 0.8594], ["O", 0.1274, 0.3792, 0.8463], ["Hf", 0.1589, 0.4855, 0.7382], ["O", 0.9878, 0.0818, 0.8035], ["O", 0.6743, 0.3622, 0.6317], ["Hf", 0.1495, 0.6391, 0.9381], ["Hf", 0.4948, 0.8254, 0.8378], ["O", 0.282, 0.3761, 0.7411], ["Hf", 0.4941, 0.3298, 0.6543], ["Hf", 0.6389, 0.1325, 0.8734], ["O", 0.5958, 0.695, 0.6846], ["Hf", 0.0212, 0.3759, 0.8831], ["O", 0.9938, 0.5248, 0.7325], ["O", 0.66, 0.8358, 0.6293], ["O", 0.1692, 0.3292, 0.9643], ["O", 0.6578, 0.3269, 0.9644], ["O", 0.7226, 0.8944, 0.8517], ["O", 0.8499, 0.1755, 0.9663], ["Ba", 0.8332, 0.3252, 0.6731], ["O", 0.1184, 0.0036, 0.9086], ["O", 0.0879, 0.0818, 0.7406], ["O", 0.3363, 0.6532, 0.6334], ["O", 0.1801, 0.3276, 0.633], ["Hf", 0.7314, 0.2118, 0.9391], ["O", 0.549, 0.1872, 0.9122], ["O", 0.6969, 0.2831, 0.757], ["Hf", 0.1117, 0.5228, 0.8201], ["O", 0.6481, 0.827, 0.9645], ["O", 0.5464, 0.6202, 0.7499], ["O", 0.7391, 0.1334, 0.7102]]}, "structure_after_r2scan": {"lattice_angstrom": [[9.228, 5.328, 0.0], [-9.228, 5.328, 0.0], [0.0, 0.0, 45.959]], "sites_fractional": [["Si", 0.0008, 0.5042, 0.5974], ["Si", 0.167, 0.8358, 0.5943], ["Si", 0.9947, 0.9919, 0.5946], ["Si", 0.1704, 0.3343, 0.5974], ["Si", 0.3341, 0.6647, 0.5983], ["Si", 0.334, 0.1642, 0.5946], ["Si", 0.5008, 0.5026, 0.596], ["Si", 0.6631, 0.8346, 0.5946], ["Si", 0.4949, 0.9965, 0.5988], ["Si", 0.6694, 0.3368, 0.5967], ["Si", 0.8316, 0.6685, 0.5939], ["Si", 0.8416, 0.1661, 0.5989], ["C", 0.1684, 0.6674, 0.5835], ["C", 0.334, 0.9999, 0.5818], ["C", 0.1648, 0.1641, 0.5833], ["C", 0.3337, 0.4996, 0.583], ["C", 0.496, 0.8329, 0.583], ["C", 0.5009, 0.3344, 0.5826], ["C", 0.665, 0.6674, 0.5818], ["C", 0.8328, 0.0001, 0.582], ["C", 0.6689, 0.1657, 0.5859], ["C", 0.8343, 0.5013, 0.5825], ["C", 0.9996, 0.8313, 0.5808], ["C", 0.0029, 0.3366, 0.5844], ["Si", 0.1673, 0.6664, 0.5419], ["Si", 0.3338, 0.9998, 0.5412], ["Si", 0.1662, 0.1663, 0.5417], ["Si", 0.3332, 0.5, 0.5418], ["Si", 0.4985, 0.8333, 0.5419], ["Si", 0.5003, 0.3338, 0.5415], ["Si", 0.6659, 0.6665, 0.541], ["Si", 0.8331, 0.0006, 0.5413], ["Si", 0.6673, 0.1659, 0.5429], ["Si", 0.8337, 0.5, 0.5414], ["Si", 1.0, 0.833, 0.5405], ["Si", 0.0005, 0.3342, 0.5424], ["C", 0.1667, 0.5, 0.5279], ["C", 0.3333, 0.8333, 0.5279], ["C", 0.1667, 1.0, 0.5279], ["C", 0.3333, 0.3333, 0.5279], ["C", 0.5, 0.6667, 0.5279], ["C", 0.5, 0.1667, 0.5279], ["C", 0.6667, 0.5, 0.5279], ["C", 0.8333, 0.8333, 0.5279], ["C", 0.6667, 1.0, 0.5279], ["C", 0.8333, 0.3333, 0.5279], ["C", 0.0, 0.6667, 0.5279], ["C", 0.0, 0.1667, 0.5279], ["Si", 0.1667, 0.5, 0.4867], ["Si", 0.3333, 0.8333, 0.4867], ["Si", 0.1667, 1.0, 0.4867], ["Si", 0.3333, 0.3333, 0.4867], ["Si", 0.5, 0.6667, 0.4867], ["Si", 0.5, 0.1667, 0.4867], ["Si", 0.6667, 0.5, 0.4867], ["Si", 0.8333, 0.8333, 0.4867], ["Si", 0.6667, 1.0, 0.4867], ["Si", 0.8333, 0.3333, 0.4867], ["Si", 0.0, 0.6667, 0.4867], ["Si", 0.0, 0.1667, 0.4867], ["C", 0.1667, 0.6667, 0.473], ["C", 0.3333, 0.0, 0.473], ["C", 0.1667, 0.1667, 0.473], ["C", 0.3333, 0.5, 0.473], ["C", 0.5, 0.8333, 0.473], ["C", 0.5, 0.3333, 0.473], ["C", 0.6667, 0.6667, 0.473], ["C", 0.8333, 0.0, 0.473], ["C", 0.6667, 0.1667, 0.473], ["C", 0.8333, 0.5, 0.473], ["C", 0.0, 0.8333, 0.473], ["C", 0.0, 0.3333, 0.473], ["Si", 0.1667, 0.6667, 0.4319], ["Si", 0.3333, 0.0, 0.4319], ["Si", 0.1667, 0.1667, 0.4319], ["Si", 0.3333, 0.5, 0.4319], ["Si", 0.5, 0.8333, 0.4319], ["Si", 0.5, 0.3333, 0.4319], ["Si", 0.6667, 0.6667, 0.4319], ["Si", 0.8333, 0.0, 0.4319], ["Si", 0.6667, 0.1667, 0.4319], ["Si", 0.8333, 0.5, 0.4319], ["Si", 0.0, 0.8333, 0.4319], ["Si", 0.0, 0.3333, 0.4319], ["C", 1.0, 0.5, 0.4183], ["C", 0.1667, 0.8333, 0.4183], ["C", 0.0, 0.0, 0.4183], ["C", 0.1667, 0.3333, 0.4183], ["C", 0.3333, 0.6667, 0.4183], ["C", 0.3333, 0.1667, 0.4183], ["C", 0.5, 0.5, 0.4183], ["C", 0.6667, 0.8333, 0.4183], ["C", 0.5, 1.0, 0.4183], ["C", 0.6667, 0.3333, 0.4183], ["C", 0.8333, 0.6667, 0.4183], ["C", 0.8333, 0.1667, 0.4183], ["Si", 1.0, 0.5, 0.3771], ["Si", 0.1667, 0.8333, 0.3771], ["Si", 0.0, 0.0, 0.3771], ["Si", 0.1667, 0.3333, 0.3771], ["Si", 0.3333, 0.6667, 0.3771], ["Si", 0.3333, 0.1667, 0.3771], ["Si", 0.5, 0.5, 0.3771], ["Si", 0.6667, 0.8333, 0.3771], ["Si", 0.5, 1.0, 0.3771], ["Si", 0.6667, 0.3333, 0.3771], ["Si", 0.8333, 0.6667, 0.3771], ["Si", 0.8333, 0.1667, 0.3771], ["C", 0.1667, 0.6667, 0.3634], ["C", 0.3333, 0.0, 0.3634], ["C", 0.1667, 0.1667, 0.3634], ["C", 0.3333, 0.5, 0.3634], ["C", 0.5, 0.8333, 0.3634], ["C", 0.5, 0.3333, 0.3634], ["C", 0.6667, 0.6667, 0.3634], ["C", 0.8333, 0.0, 0.3634], ["C", 0.6667, 0.1667, 0.3634], ["C", 0.8333, 0.5, 0.3634], ["C", 0.0, 0.8333, 0.3634], ["C", 0.0, 0.3333, 0.3634], ["H", 0.1667, 0.6667, 0.3401], ["H", 0.3333, 0.0, 0.3401], ["H", 0.1667, 0.1667, 0.3401], ["H", 0.3333, 0.5, 0.3401], ["H", 0.5, 0.8333, 0.3401], ["H", 0.5, 0.3333, 0.3401], ["H", 0.6667, 0.6667, 0.3401], ["H", 0.8333, 0.0, 0.3401], ["H", 0.6667, 0.1667, 0.3401], ["H", 0.8333, 0.5, 0.3401], ["H", 0.0, 0.8333, 0.3401], ["H", 0.0, 0.3333, 0.3401], ["Si", 0.9979, 0.4964, 0.0007], ["Si", 0.1607, 0.8281, 0.9998], ["Si", 0.002, 0.0009, 0.9998], ["Si", 0.1658, 0.3325, 0.9994], ["Si", 0.3333, 0.6689, 0.9992], ["Si", 0.3314, 0.1665, 0.9988], ["Si", 0.4983, 0.4952, 0.0006], ["Si", 0.6627, 0.8333, 0.0005], ["Si", 0.5048, 0.0015, 0.9984], ["Si", 0.6651, 0.332, 0.0006], ["Si", 0.8331, 0.6692, 0.001], ["Si", 0.8373, 0.1673, 0.0013], ["C", 0.1657, 0.665, 0.0137], ["C", 0.3329, 0.9984, 0.0111], ["C", 0.1669, 0.1665, 0.0136], ["C", 0.3337, 0.5008, 0.0125], ["C", 0.4985, 0.8343, 0.0136], ["C", 0.4981, 0.3301, 0.0138], ["C", 0.664, 0.6655, 0.0137], ["C", 0.8332, 0.9977, 0.0133], ["C", 0.6679, 0.1671, 0.0138], ["C", 0.8316, 0.5003, 0.0133], ["C", 0.9994, 0.8342, 0.0142], ["C", 0.0016, 0.3332, 0.0145], ["Si", 0.1668, 0.6665, 0.0546], ["Si", 0.3334, 0.9997, 0.0537], ["Si", 0.1667, 0.1665, 0.0545], ["Si", 0.3332, 0.5003, 0.0542], ["Si", 0.4994, 0.8337, 0.0546], ["Si", 0.4993, 0.3324, 0.0548], ["Si", 0.666, 0.6664, 0.0548], ["Si", 0.8335, 0.9994, 0.0546], ["Si", 0.6666, 0.1666, 0.0547], ["Si", 0.8329, 0.5, 0.0547], ["Si", 0.0, 0.8338, 0.0549], ["Si", 0.0007, 0.3335, 0.055], ["C", 0.1667, 0.5, 0.0684], ["C", 0.3333, 0.8333, 0.0684], ["C", 0.1667, 1.0, 0.0684], ["C", 0.3333, 0.3333, 0.0684], ["C", 0.5, 0.6667, 0.0684], ["C", 0.5, 0.1667, 0.0684], ["C", 0.6667, 0.5, 0.0684], ["C", 0.8333, 0.8333, 0.0684], ["C", 0.6667, 1.0, 0.0684], ["C", 0.8333, 0.3333, 0.0684], ["C", 0.0, 0.6667, 0.0684], ["C", 0.0, 0.1667, 0.0684], ["Si", 0.1667, 0.5, 0.1096], ["Si", 0.3333, 0.8333, 0.1096], ["Si", 0.1667, 1.0, 0.1096], ["Si", 0.3333, 0.3333, 0.1096], ["Si", 0.5, 0.6667, 0.1096], ["Si", 0.5, 0.1667, 0.1096], ["Si", 0.6667, 0.5, 0.1096], ["Si", 0.8333, 0.8333, 0.1096], ["Si", 0.6667, 1.0, 0.1096], ["Si", 0.8333, 0.3333, 0.1096], ["Si", 0.0, 0.6667, 0.1096], ["Si", 0.0, 0.1667, 0.1096], ["C", 0.1667, 0.6667, 0.1233], ["C", 0.3333, 0.0, 0.1233], ["C", 0.1667, 0.1667, 0.1233], ["C", 0.3333, 0.5, 0.1233], ["C", 0.5, 0.8333, 0.1233], ["C", 0.5, 0.3333, 0.1233], ["C", 0.6667, 0.6667, 0.1233], ["C", 0.8333, 0.0, 0.1233], ["C", 0.6667, 0.1667, 0.1233], ["C", 0.8333, 0.5, 0.1233], ["C", 0.0, 0.8333, 0.1233], ["C", 0.0, 0.3333, 0.1233], ["Si", 0.1667, 0.6667, 0.1644], ["Si", 0.3333, 0.0, 0.1644], ["Si", 0.1667, 0.1667, 0.1644], ["Si", 0.3333, 0.5, 0.1644], ["Si", 0.5, 0.8333, 0.1644], ["Si", 0.5, 0.3333, 0.1644], ["Si", 0.6667, 0.6667, 0.1644], ["Si", 0.8333, 0.0, 0.1644], ["Si", 0.6667, 0.1667, 0.1644], ["Si", 0.8333, 0.5, 0.1644], ["Si", 0.0, 0.8333, 0.1644], ["Si", 0.0, 0.3333, 0.1644], ["C", 1.0, 0.5, 0.1779], ["C", 0.1667, 0.8333, 0.1779], ["C", 0.0, 0.0, 0.1779], ["C", 0.1667, 0.3333, 0.1779], ["C", 0.3333, 0.6667, 0.1779], ["C", 0.3333, 0.1667, 0.1779], ["C", 0.5, 0.5, 0.1779], ["C", 0.6667, 0.8333, 0.1779], ["C", 0.5, 1.0, 0.1779], ["C", 0.6667, 0.3333, 0.1779], ["C", 0.8333, 0.6667, 0.1779], ["C", 0.8333, 0.1667, 0.1779], ["Si", 1.0, 0.5, 0.2191], ["Si", 0.1667, 0.8333, 0.2191], ["Si", 0.0, 0.0, 0.2191], ["Si", 0.1667, 0.3333, 0.2191], ["Si", 0.3333, 0.6667, 0.2191], ["Si", 0.3333, 0.1667, 0.2191], ["Si", 0.5, 0.5, 0.2191], ["Si", 0.6667, 0.8333, 0.2191], ["Si", 0.5, 1.0, 0.2191], ["Si", 0.6667, 0.3333, 0.2191], ["Si", 0.8333, 0.6667, 0.2191], ["Si", 0.8333, 0.1667, 0.2191], ["C", 0.1667, 0.6667, 0.2329], ["C", 0.3333, 0.0, 0.2329], ["C", 0.1667, 0.1667, 0.2329], ["C", 0.3333, 0.5, 0.2329], ["C", 0.5, 0.8333, 0.2329], ["C", 0.5, 0.3333, 0.2329], ["C", 0.6667, 0.6667, 0.2329], ["C", 0.8333, 0.0, 0.2329], ["C", 0.6667, 0.1667, 0.2329], ["C", 0.8333, 0.5, 0.2329], ["C", 0.0, 0.8333, 0.2329], ["C", 0.0, 0.3333, 0.2329], ["H", 0.1667, 0.6667, 0.2561], ["H", 0.3333, 0.0, 0.2561], ["H", 0.1667, 0.1667, 0.2561], ["H", 0.3333, 0.5, 0.2561], ["H", 0.5, 0.8333, 0.2561], ["H", 0.5, 0.3333, 0.2561], ["H", 0.6667, 0.6667, 0.2561], ["H", 0.8333, 0.0, 0.2561], ["H", 0.6667, 0.1667, 0.2561], ["H", 0.8333, 0.5, 0.2561], ["H", 0.0, 0.8333, 0.2561], ["H", 0.0, 0.3333, 0.2561], ["O", 0.6529, 0.462, 0.7277], ["Hf", 0.5532, 0.1231, 0.7257], ["Hf", 0.6529, 0.6649, 0.9417], ["Hf", 0.4935, 0.3125, 0.9326], ["Hf", 0.1238, 0.2111, 0.7781], ["Ba", 0.7551, 0.1473, 0.7991], ["O", 0.8739, 0.6962, 0.7522], ["Ba", 0.9789, 0.054, 0.8615], ["O", 0.1287, 0.8039, 0.9646], ["O", 0.5441, 0.0289, 0.8344], ["O", 0.9368, 0.4876, 0.796], ["Hf", 0.7218, 0.6702, 0.7234], ["Hf", 0.658, 0.7144, 0.8772], ["O", 0.5297, 0.6998, 0.9133], ["O", 0.246, 0.5399, 0.698], ["O", 0.8776, 0.1676, 0.6341], ["O", 0.6802, 0.0381, 0.9127], ["O", 0.2712, 0.7057, 0.8279], ["O", 0.9767, 0.9685, 0.6302], ["O", 0.0168, 0.0027, 0.9636], ["Hf", 0.3252, 0.9771, 0.665], ["O", 0.5099, 0.4859, 0.9644], ["O", 0.1535, 0.7889, 0.683], ["O", 0.4004, 0.1945, 0.7354], ["O", 0.6447, 0.505, 0.911], ["O", 0.1535, 0.4164, 0.7867], ["O", 0.3291, 0.2713, 0.7918], ["O", 0.7797, 0.6439, 0.8576], ["O", 0.8417, 0.3539, 0.908], ["O", 0.3462, 0.1612, 0.6306], ["Ba", 0.1697, 0.8184, 0.7381], ["O", 0.1584, 0.8437, 0.6302], ["O", 0.3979, 0.9513, 0.7022], ["Ba", 0.1977, 0.8172, 0.8731], ["O", 0.8295, 0.6865, 0.9651], ["O", 0.9954, 0.5225, 0.6336], ["Ba", 0.7824, 0.7564, 0.802], ["O", 0.7314, 0.8715, 0.7394], ["O", 0.503, 0.5031, 0.6323], ["O", 0.3315, 0.6817, 0.9633], ["O", 0.5325, 0.0111, 0.9627], ["O", 0.2962, 0.8278, 0.9215], ["O", 0.4729, 0.8808, 0.8798], ["Hf", 0.2422, 0.2033, 0.7129], ["O", 0.9929, 0.6673, 0.9123], ["Hf", 0.7649, 0.7942, 0.6587], ["Hf", 0.8209, 0.4772, 0.7612], ["O", 0.3319, 0.2937, 0.9095], ["O", 0.8135, 0.7987, 0.9127], ["Hf", 0.0017, 0.689, 0.6557], ["O", 0.1936, 0.0764, 0.6765], ["O", 0.0268, 0.2119, 0.9063], ["O", 0.4865, 0.6205, 0.851], ["O", 0.6442, 0.4713, 0.7888], ["O", 0.5099, 0.9702, 0.7551], ["O", 0.8719, 0.9718, 0.682], ["Hf", 0.8821, 0.0709, 0.7227], ["O", 0.8355, 0.6837, 0.6298], ["O", 0.0583, 0.231, 0.6958], ["Hf", 0.3802, 0.5597, 0.6681], ["O", 0.3324, 0.1804, 0.9628], ["O", 0.528, 0.2049, 0.6816], ["Hf", 0.4913, 0.8607, 0.9274], ["O", 0.9951, 0.4904, 0.9655], ["Hf", 0.807, 0.4981, 0.8817], ["Hf", 0.9969, 0.8345, 0.9346], ["Hf", 0.4831, 0.3916, 0.7603], ["Ba", 0.4462, 0.366, 0.842], ["Hf", 0.5109, 0.7853, 0.7571], ["O", 0.972, 0.2355, 0.7515], ["O", 0.6528, 0.3222, 0.8619], ["Hf", 0.1527, 0.1846, 0.9336], ["O", 0.466, 0.9838, 0.6338], ["O", 0.5702, 0.815, 0.7975], ["Hf", 0.0453, 0.1416, 0.6567], ["O", 0.983, 0.5204, 0.8581], ["O", 0.2947, 0.6658, 0.7534], ["O", 0.1678, 0.5326, 0.9053], ["O", 0.3777, 0.3753, 0.6826], ["O", 0.8488, 0.6872, 0.685], ["O", 0.8313, 0.1915, 0.8598], ["O", 0.1218, 0.3663, 0.8467], ["Hf", 0.1514, 0.4685, 0.7387], ["O", 0.9837, 0.0637, 0.8041], ["O", 0.6708, 0.3557, 0.6322], ["Hf", 0.1453, 0.6322, 0.9382], ["Hf", 0.4861, 0.8109, 0.8384], ["O", 0.2764, 0.3621, 0.7415], ["Hf", 0.49, 0.3223, 0.6543], ["Hf", 0.6329, 0.1214, 0.8734], ["O", 0.5882, 0.684, 0.6849], ["Hf", 0.0174, 0.3664, 0.8835], ["O", 0.9858, 0.5072, 0.7326], ["O", 0.6579, 0.8327, 0.6296], ["O", 0.1662, 0.3243, 0.9643], ["O", 0.6553, 0.3217, 0.9644], ["O", 0.713, 0.8796, 0.852], ["O", 0.8464, 0.1714, 0.9662], ["Ba", 0.8267, 0.3148, 0.6731], ["O", 0.116, 0.9975, 0.9087], ["O", 0.0814, 0.0671, 0.7404], ["O", 0.3339, 0.6492, 0.6336], ["O", 0.1795, 0.3249, 0.6334], ["Hf", 0.7266, 0.2046, 0.9392], ["O", 0.5454, 0.1823, 0.9123], ["O", 0.6854, 0.2671, 0.7571], ["Hf", 0.1048, 0.5072, 0.8204], ["O", 0.6449, 0.8215, 0.9647], ["O", 0.5417, 0.6057, 0.7509], ["O", 0.7342, 0.1224, 0.7105]]}, "definitions": "The barrier for holes is the channel's valence edge less the insulator's, and that for electrons is the insulator's conduction edge less the channel's. By our own rule, the glass's valence edge passes over one filled level for every 20 anions, which in oxides usually puts it 0.2 to 0.7 eV under the highest, and with nitrogen can put it further. Its conduction edge passes over up to as many empty levels that are spread over fewer than ten atoms.", "run_times": ["r²SCAN and HSE06 on the channel's crystal (8 atoms): 8 s on 16 vCPUs (Intel Xeon).", "melt, quench and vibrations of the glass with PET-MAD, 6 runs (98 atoms): 853 to 956 s each on 4 vCPUs (Intel Xeon).", "r²SCAN relaxation of the glass in the DFT code, 6 runs (98 atoms): 169 to 1,075 s each on 16 vCPUs (AMD EPYC, Intel Xeon).", "levels of the glass in the DFT code, once with HSE06 and twice with dielectric-dependent PBE0, 6 runs (98 atoms): 490 to 875 s each on 16 vCPUs (AMD EPYC, Intel Xeon).", "melt and quench of the insulator on the channel with PET-MAD, 10 runs (278 atoms): 714 to 2,203 s each on 16 vCPUs (AMD EPYC, Intel Xeon).", "r²SCAN relaxation of the stack in the DFT code, 10 runs (374 atoms): 234 to 487 s each on 16 vCPUs (AMD EPYC, Intel Xeon)."]}